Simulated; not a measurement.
{"formula": "Ba2ScF8", "space_group": "C2/m", "property": "electric field gradients and quadrupole couplings", "method": {"name": "r²SCAN", "program": "dft", "known_error": "In our tests on 74 crystals, none a known magnet or with a U, 83 quadrupole couplings lay typically 10% from the measured ones, but small ones can be far off, and in four salts with nearly degenerate d orbitals Fe's Mössbauer splittings were mostly 1.6 to 3 times too large."}, "notes": ["The gradients are for atoms at rest. Vzz is the tensor's principal value of largest size. A coupling is the size of eQVzz/h, for the isotope's tabulated quadrupole moment Q (Stone, IAEA, INDC(NDS)-0833, 2021). A site's number counts its element's sites in the structure's order.", "The gradients are those of the magnetic state, whose order, uneven filling of the orbitals or slight distortion can give a site a gradient or an asymmetry that the structure's symmetry forbids. Where it makes a site's atoms differ, the largest is given. An NQR line leaves out the hyperfine field of that order, which would split it.", "The remaining notes are on the crystal's structure and ground state.", "Where the moments lie on non-metals, the gap in r²SCAN can be far narrower than a hybrid functional's.", "r²SCAN can choose the wrong magnetic order, or give one to a crystal that really has none."], "caution": "Some of these results are doubtful; see the notes after them.", "structure": {"cell": {"a": 15.322, "b": 4.324, "c": 5.323, "beta": 109.93}, "sites": [["Ba", "4i", 0.3272, 0, 0.317], ["Sc", "2a", 0, 0, 0], ["F", "4i", 0.0843, 0, 0.3795], ["F", "4i", 0.1173, 0, 0.9175], ["F", "4i", 0.2773, 0, 0.7526], ["F", "4i", 0.4963, 0, 0.1748]], "relaxed_in": "r²SCAN", "starting_structure": "a calculated one from the Alexandria database"}, "values": {"sites": {"Ba": {"Vzz_1e21_V_per_m2": 13.1, "asymmetry": 0.89, "isotope": "137Ba", "quadrupole_coupling_size_MHz": 74.9, "highest_NQR_line_MHz": 42.1}, "Sc": {"Vzz_1e21_V_per_m2": 10.8, "asymmetry": 0.25, "Vzz_axis": "along b", "isotope": "45Sc", "quadrupole_coupling_size_MHz": 57.2, "highest_NQR_line_MHz": 12.2}, "F1": {"Vzz_1e21_V_per_m2": 2.36, "asymmetry": 0.74}, "F2": {"Vzz_1e21_V_per_m2": 3.04, "asymmetry": 0.8}, "F3": {"Vzz_1e21_V_per_m2": 1.51, "asymmetry": 0.93}, "F4": {"Vzz_1e21_V_per_m2": 24.4, "asymmetry": 0.26}}}, "ground_state": {"method": "r²SCAN", "program": "dft", "energy_above_hull_meV_per_atom": 111, "magnetic_order": "ferromagnetic", "kind_of_order_is_decided_in_this_method": false}, "notes_on_the_results": {"notes": ["Where the asymmetry is near 1, Vzz's sign and axis say little.", "The remaining notes are on the crystal's structure and ground state.", "The magnetic order is undecided, since the lowest states are too close to rank with confidence.", "The gap depends on the order: in r²SCAN and on the same k-points, another state, with opposed spins and no net moment, has a gap that is 0.15 eV wider."]}, "run_times": {"this_property": ["r²SCAN single point with electric field gradients (11 atoms, 240 k-points, spin-polarised): 16 s on 16 vCPUs (AMD EPYC)."]}}